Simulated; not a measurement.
{"fragment": "RuCp(CO)", "formula": "RuC6H5O", "abbreviations": {"Cp": "cyclopentadienyl, C5H5"}, "face": "Ru(0001)", "about": "Part of a network of reactions for the thermal atomic layer deposition of Ru on itself. The slab was cut from the crystal at rev-vdW-DF2's lattice (a = 2.711, c = 4.276 Å), and is 6.4 Å thick, with its lowest 50% of atoms held. In rev-vdW-DF2's tests of this slab with Cl, CO and an adatom, a finer k-mesh than the energies' moved an energy of adsorption by up to 0.01 eV (0.5%), a wider cell (where the site was the same) by 0.01 eV (0.6%), and more held layers by 0.07 eV (3.3%), where the percentages are of those energies' mean size.", "method": "Plane-wave PAW DFT. rev-vdW-DF2 made the structures and vibrations, from starts that learned potentials proposed, and r²SCAN+rVV10, optB88-vdW and RPBE are single points on those structures. optB88-vdW is close kin to rev-vdW-DF2, so their agreement shows little, and RPBE has no dispersion, so it binds large fragments too weakly. A star marks what is adsorbed. Each fragment is alone in its cell on a clean face, where a film that grows is crowded and rough. Energies are electronic, with no zero-point energy unless they say so. The slab is Ru64, with its lowest 32 atoms held, in a cell of 1.02 nm² by 25 Å, with a dipole correction. Its k-mesh is 2×2 shifted for structures and 3×3 shifted for energies, which are extrapolated from a Gaussian smearing of 0.2 eV. Each energy had a search for lower electronic states. rev-vdW-DF2's also tested for a magnet, and the other methods have spin only where it found one. Free molecules and solids were relaxed in rev-vdW-DF2 too, in cells and meshes of their own, and each method has one cutoff for them and the slab. Atoms count as bonded within 1.22 times the sum of their covalent radii plus 0.1 Å, and hollows of different stacking aren't told apart. Wavenumbers are with the slab held still, so by the reduced mass the stretch of a bond to one of its atoms is too low, by up to about half where that atom is much the lighter.", "search": "The learned potential PET-MAD relaxed 64 starts, which were made by docking it at random sites. It then tried 32 changes to the lowest. Another learned potential relaxed 96 more starts. DFT relaxed 5 of the proposed structures.", "known_errors": ["Against 9 binding energies of H, O and small molecules on Ru, Rh and Ir, derived from measurements, the mean absolute error was 0.33 eV (29% of the mean size) in rev-vdW-DF2, 0.49 (43%) in r²SCAN+rVV10, 0.33 (29%) in optB88-vdW and 0.29 (25%) in RPBE. In rev-vdW-DF2, all of them were too strong. RPBE's error is mostly that of NH₃ and two alkanes, which it binds too weakly or not at all. In rev-vdW-DF2, 7 differences between them of over 0.2 eV (0.61 on average) were 25% off, and 100% had the right sign. So rev-vdW-DF2 missed our pass mark (0.2 eV and 25%, with differences under 50% off and 85% right in sign). Trends between faces are barely tested. No measured case had a halogen, a precursor or a large ligand, or was on Mo or a compound.", "In all 26 whole reactions that were checked against tabulated enthalpies (of metal halides, carbonyls and RuO₄), all four methods put the way from the gaseous precursor to the film too far uphill, by a mean 1.6 to 1.9 eV a molecule (47% to 57% of the mean size). Their spread doesn't show this error, and how it's shared among the steps is unknown.", "A random 75 early fragments were searched again, about three times as hard and from another seed. In rev-vdW-DF2 that found a state over 0.1 eV lower (3% of a mean formation energy) in 6 of them, by at most 0.8 eV. The larger ones among them had had about 50 to 65 starts on PET-MAD, where later ones have 112."], "first_starts_that_became_something_else_on_PET-MAD": {"Ru(cyclo[CCHCHCHCH])(CO)* + H*": 1}, "formation_energy_eV": {"reaction": "Ru(solid) + 6 CH4(g) + H2O(g) → RuCp(CO)* + 10.5 H2(g)", "rev-vdW-DF2": 5.71, "r²SCAN+rVV10": 6.34, "optB88-vdW": 5.65, "RPBE": 7.52, "range": "1.87 eV, 30% of their mean size (0.69 eV without RPBE)", "signs": "agree"}, "in_rev-vdW-DF2": {"bonded": "Ru to 3 Ru; C to 3 Ru; O to 1 Ru", "bonds_to_the_slab_Å": {"Ru1–Ru(s)": [2.48, 2.59, 2.79], "C12–Ru(s)": [2.11, 2.32, 2.44], "O13–Ru(s)": [2.21]}, "own_bonds_Å": {"Ru1–C2": 2.24, "Ru1–C4": 2.25, "C2–C4": 1.43, "Ru1–C6": 2.27, "C4–C6": 1.44, "Ru1–C8": 2.27, "C6–C8": 1.43, "Ru1–C10": 2.25, "C2–C10": 1.43, "C8–C10": 1.43, "Ru1–C12": 1.96, "C12–O13": 1.25}, "bader_charge_e": -0.35, "bader_charges_e": {"Ru1": 0.42, "C2": -0.09, "C4": -0.11, "C6": -0.1, "C8": -0.09, "C10": -0.09, "C12": 0.42, "O13": -1.08}, "work_function_eV": {"clean": 5.3, "with_it": 4.46}, "d_band_centre_of_the_bonded_atoms_when_clean_eV": -1.46, "largest_move_of_a_slab_atom_Å": 0.12, "wavenumbers_cm-1": "39 49 58 72 99 133 146 272 316 320 329 340 423 508 566 573 789 801 805 808 823 880 888 987 994 1040 1045 1100 1244 1330 1341 1400 1407 1445 3130 3139 3145 3152 3159", "poses_and_their_eV_above_it_on_the_structures_mesh": [["Ru to 3 Ru; C to 1 Ru", -0.01], ["Ru to 3 Ru; C to 3 Ru; O to 1 Ru", 0.0], ["Ru to 4 Ru; C to 3 Ru; O to 1 Ru", 0.02]], "structure_Å": "Ru1 0.00 0.00 2.06; C2 0.42 1.09 3.97; H3 0.16 2.14 4.10; C4 1.66 0.58 3.46; H5 2.52 1.17 3.17; C6 1.58 -0.85 3.46; H7 2.36 -1.53 3.13; C8 0.29 -1.23 3.95; H9 -0.08 -2.24 4.05; C10 -0.42 -0.03 4.27; H11 -1.44 0.03 4.64; C12 -1.85 0.51 1.67; O13 -2.83 1.09 2.18; Ru(s) 1.02 -0.94 0.00; Ru(s) -0.39 1.58 0.04; Ru(s) -1.77 -0.91 0.10; Ru(s) -3.17 1.48 0.03"}, "run_times": ["a search for a fragment's poses with the learned potential PET-MAD (77 atoms): 262 s on 16 vCPUs (AMD EPYC).", "relaxations with a learned potential, and not DFT (77 atoms): 15 s on one shared H100.", "rev-vdW-DF2 relaxation of a slab, 6 runs (64 to 77 atoms): 29 to 311 s each on 16 vCPUs (AMD EPYC).", "rev-vdW-DF2 single point on a slab, with a search for lower electronic states, 4 runs (64 to 77 atoms): 18 to 319 s each on 16 vCPUs (AMD EPYC).", "r²SCAN+rVV10 single point on a slab, with a search for lower electronic states, 2 runs (64 to 77 atoms): 115 to 132 s each on 16 vCPUs (AMD EPYC).", "optB88-vdW single point on a slab, with a search for lower electronic states, 2 runs (64 to 77 atoms): 35 to 65 s each on 16 vCPUs (AMD EPYC).", "RPBE single point on a slab, with a search for lower electronic states, 2 runs (64 to 77 atoms): 31 s each on 16 vCPUs (AMD EPYC).", "rev-vdW-DF2 force constants of an adsorbate by finite differences in the DFT code, 3 runs (77 atoms): 327 to 374 s each on 16 vCPUs (AMD EPYC)."]}